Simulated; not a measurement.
{"formula": "GdVO4", "space_group": "I4_1/amd", "property": "refractive index and optical absorption", "method": {"name": "r²SCAN by independent particles, moved to HSE06's gap, without excitons, local fields, phonons or spin–orbit coupling", "program": "dft", "known_error": "We have no test on magnets, and in our tests on 54 other crystals with direct gaps over 1.2 eV, it missed the refractive index measured below the gap by 3% on average."}, "notes": ["In a magnet one shift for all transitions is crude, and those within an ion's own shell, which colour many such crystals, are missing. r²SCAN misplaces the f levels of Gd, so the transitions from or to them are unreliable.", "The onsets share the error of HSE06's gap. In our tests on 35 oxides of early transition metals to which it gave over 4 eV, HSE06's gap was always wider than the measured one, mostly an edge of absorption, by 1.0 eV on average.", "The remaining notes are on the crystal's structure and ground state.", "In a wide-gap oxide of Ti, V, Nb, Ta, Mo or W, the gap in r²SCAN is typically 0 to 15% below the measured edge of absorption, by our tests.", "r²SCAN can choose the wrong magnetic order, or give one to a crystal that really has none."], "values": {"refractive_index_at_long_wavelengths": 2.05, "electronic_permittivity": 4.2, "refractive_index_at_589_nm": 2.1, "refractive_index_at_589_nm_by_polarisation": {"across c": 2.04, "along c": 2.22}, "birefringence_at_long_wavelengths": 0.161, "birefringence_at_589_nm": 0.175, "abbe_number": 28, "onset_of_direct_absorption_at_1_per_μm_eV": 4.77, "onset_above_band_gap_eV": 0.25, "onset_of_direct_absorption_at_10_per_μm_eV": 5.2, "direct_absorption_at_589_nm_per_μm": 0, "efficiency_of_an_ideal_solar_cell_0.5_μm_thick_by_direct_absorption_percent": 0.0}, "structure": {"origin_choice": 2, "cell": {"a": 7.215, "c": 6.34}, "sites": [["Gd", "4a", 0, 0.75, 0.125], ["V", "4b", 0, 0.25, 0.375], ["O", "16h", 0, 0.0677, 0.2032]], "relaxed_in": "r²SCAN", "starting_structure": "a measured one from the Crystallography Open Database"}, "ground_state": {"method": "r²SCAN", "program": "dft", "energy_above_hull_meV_per_atom": 0, "magnetic_order": "antiferromagnetic"}, "notes_on_the_results": {"notes": ["Every transition is moved up by 1.15 eV, which makes the least direct gap 4.52 eV, as in HSE06. That is also its band gap.", "The transition across r²SCAN's least direct gap, at Γ, is forbidden or nearly so: its Kane energy 2|p|²/m is under 0.01 eV. The first transition at that point whose mean Kane energy is 1 eV or more lies 0.40 eV higher.", "Some polarisation reaches 1 per μm at 4.76 eV, and at 4.89 eV all of them do, a spread of 0.13 eV. By axis, it is first reached at 4.76 eV across c and 4.89 eV along c.", "Up to 12 eV, the mean ε₂, smoothed, has peaks of 6.4 at 5.6 eV, 4.3 at 6.3 eV, 6.1 at 8.3 eV and 5.0 at 10.3 eV."]}, "run_times": {"this_property": ["HSE06 single point (12 atoms, 3×3×3 k-mesh, spin-polarised): 17 s on 16 vCPUs (AMD EPYC).", "r²SCAN single point with independent-particle optics, 2 runs (12 atoms, 6×6×6 k-mesh, spin-polarised): 43 s (1 k-point for the optics, 54 empty bands) and 4.2 min (71 empty bands) on 4 vCPUs (AMD EPYC).", "Together these used 24 vCPU-minutes."]}}